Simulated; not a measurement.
{"formula": "ZrS2", "space_group": "R-3m", "property": "refractive index and optical absorption", "method": {"name": "r²SCAN+rVV10 by independent particles, moved to HSE06's gap, without excitons, local fields, phonons or spin–orbit coupling", "program": "dft", "known_error": "In our tests on 54 crystals with direct gaps over 1.2 eV, it missed the refractive index measured below the gap by 3% on average, while Abbe numbers were about a quarter too high, and absorption near the edge was often only half the measured."}, "notes": ["Local fields would lower the index and the absorption most for light polarised perpendicular to its layers. In our tests on four layered semiconductors, that index less the one within the layers was 0.2 to 0.6 too high, so a large birefringence may be half the real one, and a small one many times too small or of the wrong sign.", "The onsets share the error of HSE06's gap. In our tests on 150 semiconductors to which it gave 1 to 4 eV, HSE06 missed the measured gap by 0.3 eV on average, and was up to about 1 eV too narrow in ionic ones."], "caution": "The crystal's structure or ground state is in some doubt; see the notes after the results.", "values": {"refractive_index_at_long_wavelengths": 2.79, "electronic_permittivity": 7.81, "refractive_index_at_589_nm": 3.22, "refractive_index_at_589_nm_by_polarisation": {"across c": 3.41, "along c": 2.79}, "birefringence_at_long_wavelengths": 0.417, "birefringence_at_589_nm": 0.622, "abbe_number": null, "onset_of_direct_absorption_at_1_per_μm_eV": 2.54, "onset_above_band_gap_eV": 0.95, "onset_of_direct_absorption_at_10_per_μm_eV": 2.67, "direct_absorption_at_589_nm_per_μm": 0, "efficiency_of_an_ideal_solar_cell_0.5_μm_thick_by_direct_absorption_percent": 6.7}, "measured": ["Measured on ZrS2 (CdI2 type, P-3m1): electronic permittivity 9.23 (in the basal plane, 298 K, infrared reflectance).", "Measured on ZrS2 (P-3m1): electronic permittivity 9.23 (in the basal plane, infrared reflectivity).", "Measured on ZrS2 (P-3m1): refractive index 3.14 (in the basal plane).", "Measured on ZrS2 (P-3m1): refractive index 1.74 (along c)."], "structure": {"cell": {"a": 3.679, "c": 17.975}, "sites": [["Zr", "3a", 0, 0, 0], ["S", "6c", 0, 0, 0.2532]], "relaxed_in": "r²SCAN+rVV10", "starting_structure": "a calculated one from the Alexandria database"}, "ground_state": {"method": "r²SCAN+rVV10", "program": "dft", "energy_above_hull_meV_per_atom": 8, "magnetic_order": "none"}, "notes_on_the_results": {"notes": ["Every transition is moved up by 0.60 eV, which makes the least direct gap 2.48 eV, as in HSE06. The band gap in HSE06 is 1.59 eV, and without phonons nothing is absorbed between the two.", "The transition across r²SCAN+rVV10's least direct gap, at Γ, is weak: its Kane energy 2|p|²/m is 0.26 eV, as a mean over polarisations (0.39 across c and 0.00 along c). That is summed over the 2 transitions within about 0.03 eV of the lowest. The first transition at that point whose mean Kane energy is 1 eV or more lies 0.07 eV higher.", "Some polarisation reaches 1 per μm at 2.54 eV, and at 2.66 eV all of them do, a spread of 0.12 eV. By axis, it is first reached at 2.54 eV across c and 2.66 eV along c.", "Up to 9 eV, the mean ε₂, smoothed, has peaks of 16 at 3.3 eV and 10 at 6.2 eV.", "The mean index rises by 0.7662 from 656 to 486 nm, for an Abbe number of 2.9, which doesn't count, since the crystal absorbs at or near those wavelengths.", "Sunlight (AM1.5G) offers 25.8 mA/cm² above the band gap of 1.59 eV, of which a film 500 nm thick on a mirror, with no reflection at its front, absorbs 5.8 by direct transitions. With only the radiative loss of a perfect absorber with that gap, a film's efficiency would be 6.7%. With so indirect a gap a real film also absorbs with a phonon's help, as silicon does, and could be far more efficient.", "The remaining notes are on the crystal's structure and ground state.", "The crystal lies 8 meV per atom above another structure of this formula, in space group P-3m1.", "At its size, the gap in r²SCAN+rVV10 is typically 20 to 40% too narrow, by our tests, and can be under half the real one."]}, "run_times": {"this_property": ["HSE06 single point with band energies (3 atoms, 256 k-points, bands at 2 k-points): 11 s on 16 vCPUs (AMD EPYC).", "r²SCAN+rVV10 single point with independent-particle optics, 2 runs (3 atoms, 256 k-points): 6 s (1 k-point for the optics, 11 empty bands) and 27 s (19 empty bands) on 4 vCPUs (AMD EPYC).", "Together these used 5.1 vCPU-minutes."]}}